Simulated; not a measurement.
{"title": "The binding of W–F pairs in Cu", "host": {"structure": "face-centred cubic", "space_group": "Fm-3m (225)", "sites_in_the_supercell": 108, "its_shortest_side_Å": 10.7}, "method": "Plane-wave PAW DFT in VASP 6.6.1, at 0 K and with no zero-point energy, in one periodic supercell of the ideal crystal. The learned potential PET-MAD proposed starts, and r²SCAN relaxed them. PBEsol and RPBE are single points on those structures, scaled to each one's own volume, and might themselves prefer others. All three share r²SCAN's corrections for a denser k-mesh and for elastic images. Relaxations were at a fixed lattice, at 420 eV on a 2×2×2 shifted mesh. The pairs' began shaken, and any symmetry that they nearly ended with was then made exact. The guests' values are from final single points at 500 eV, on a 4×4×4 shifted mesh, with Gaussian smearing of 0.2 eV extrapolated to none. The denser mesh is 6×6×6 shifted, with r²SCAN's density held, so VASP warns of its stress and forces, which aren't used. The potential relaxed 27 placings of the pair, and r²SCAN 4 of those: the nearest few, and the potential's lowest. So a lower form, or a bound one further apart, can have been missed. Sites are compared without the correction for images, with a replaced atom going to the bulk. Alone, W was relaxed with spin. No lone moment over 0.15 μB lasted, and the pairs ran without spin. A run with spin began with a few cycles of PBEsol+U, which aren't meant to converge, so that its moments started full. No value has a U.", "definitions": "A binding energy is the total energy of the two lone guests' cells, less that of the pair's cell and the perfect one, so it's positive where they attract. It's corrected for each cell's elastic energy with its periodic images, by point dipoles in an anisotropic continuum, from r²SCAN's stresses and stiffness in all three methods. Each guest is on the site that r²SCAN found lowest for it alone, of those listed as tried, and may shift in a pair. Only the lowest place of each sort is given, and another, such as a second kind of void, can lie within 0.03 eV. The host lacks only the atoms that the guests replace. No further vacancy, antisite or third guest takes part, and nothing precipitates, though any of those may lie far lower. Spins are collinear, with no spin–orbit coupling. A relaxation volume is that by which the free crystal would swell, and a moment is that in the atom's own sphere. A guest's neighbours are the host's atoms up to 0.35 Å beyond its nearest. A lone guest's offset of under 0.1 Å from its site may only be left from a shaken start.", "lab_check": "Pairs of two substitutional guests narrowly missed one of our marks against measurements. For five first-neighbour pairs of In in Cu and Ag, measured by perturbed angular correlation (tabulated by Baumvol et al., Phys. Rev. B 22, 5115), r²SCAN's mean error is 0.032 eV, or 29% of their mean binding, where the mark was 30%. But its mean error in their differences is 78% of the mean difference, where the mark was 70%. The sign is right in those five, and in five of six others of In in Ag (measured by Sternik and Królas). The sixth, In–Mn, attracts in the lab, while r²SCAN finds next to no binding. No other host, and no non-metal guest, was checked.", "known_errors": "The cell's size is probably the largest error. Going from 108 to 256 atoms moved r²SCAN's binding energy of the closest pair by 0.004 eV (2%) for Al–Al in Cu and 0.005 (10%) for Cu–Cu in Al, but by 0.08 (48%) for Ti–O in Al, whose greatest fell by 0.06 (60%). So one of under about 0.1 eV may be the cell's, even where the methods agree. Relaxing at the coarser settings can leave 0.02 eV, which is 20% of a weak binding of 0.1 eV. In five cases, denser meshes moved r²SCAN's by up to 0.024 eV (at most 14% of a case's largest), and the other two methods', with the shared correction, by up to 0.04 (at most 42%). In two, a higher cutoff with harder datasets moved them by up to 0.008 eV (5%). Those tests moved a lone guest's relaxation volume by up to 1.3 Å³ (20%). A harder search with the same potential, from another seed, found no lower pair in 6 of 6 cases. All these tests were in Al or Cu, but for one of the self-consistent mesh in Mo. Halving the smearing moves a binding energy by 0.005 eV on average (5% of a weak one), and by up to 0.025. No second code has repeated these values.", "host's_volume_per_atom_Å³": {"r²SCAN": 11.39, "PBEsol": 11.31, "RPBE": 12.41}, "lone_guests_in_r²SCAN": {"W": {"site": "in place of Cu", "neighbours_Å": "12 Cu at 2.57", "off_its_site_Å": 0.0, "Bader_charge": 0.55, "moment_μB": 0.0, "relaxation_volume_Å³": 5.9, "principal_elastic_dipoles_eV": [6.0, 6.0, 6.0]}, "F": {"site": "in place of Cu", "other_sites_tried_eV_above_it": {"between the sites": 0.93}, "neighbours_Å": "1 Cu at 2.26, 2 Cu at 2.35, 1 Cu at 2.45, 2 Cu at 2.49", "off_its_site_Å": 0.36, "Bader_charge": -0.75, "relaxation_volume_Å³": 0.9, "principal_elastic_dipoles_eV": [0.8, 0.9, 1.0]}}, "pairs": [{"distance_Å": 2.07, "binding_energy_eV": {"r²SCAN": 0.165, "PBEsol": 0.202, "RPBE": 0.175}, "of_which_the_corrections_eV": {"for_images": 0.006, "to_the_densest_mesh": 0.013}, "r²SCAN": {"their_sites'_distance_Å": 2.53, "shared_neighbours": 4, "change_in_relaxation_volume_Å³": 0.4, "host's_largest_move_Å": 0.16, "W": {"neighbours_Å": "2 Cu at 2.56, 1 Cu at 2.59, 5 Cu at 2.60, 2 Cu at 2.61, 1 Cu at 2.65", "off_its_site_Å": 0.12, "Bader_charge": 0.79}, "F": {"neighbours_Å": "1 Cu at 2.46, 1 Cu at 2.51, 2 Cu at 2.54, 1 Cu at 2.58, 1 Cu at 2.61, 1 Cu at 2.70, 1 Cu at 2.74, 1 Cu at 2.77, 1 Cu at 2.80", "off_its_site_Å": 0.35, "Bader_charge": -0.74}}}, {"distance_Å": 4.11, "binding_energy_eV": {"r²SCAN": -0.014, "PBEsol": -0.018, "RPBE": -0.006}, "of_which_the_corrections_eV": {"for_images": 0.003, "to_the_densest_mesh": -0.007}, "r²SCAN": {"their_sites'_distance_Å": 3.57, "shared_neighbours": 0, "change_in_relaxation_volume_Å³": 0.6, "host's_largest_move_Å": 0.08, "W": {"neighbours_Å": "4 Cu at 2.56, 8 Cu at 2.57", "off_its_site_Å": 0.0, "Bader_charge": 0.54}, "F": {"neighbours_Å": "1 Cu at 2.19, 2 Cu at 2.24, 1 Cu at 2.31", "off_its_site_Å": 0.54, "Bader_charge": -0.75}}}, {"distance_Å": 4.59, "binding_energy_eV": {"r²SCAN": 0.072, "PBEsol": 0.071, "RPBE": 0.069}, "of_which_the_corrections_eV": {"for_images": 0.002, "to_the_densest_mesh": 0.001}, "r²SCAN": {"their_sites'_distance_Å": 4.37, "shared_neighbours": 0, "change_in_relaxation_volume_Å³": -0.1, "host's_largest_move_Å": 0.06, "W": {"neighbours_Å": "4 Cu at 2.56, 3 Cu at 2.57, 5 Cu at 2.58", "off_its_site_Å": 0.01, "Bader_charge": 0.56}, "F": {"neighbours_Å": "1 Cu at 2.22, 1 Cu at 2.31, 1 Cu at 2.36, 1 Cu at 2.45, 1 Cu at 2.47, 1 Cu at 2.51", "off_its_site_Å": 0.39, "Bader_charge": -0.75}}}], "greatest_binding_energy_of_these_eV": {"r²SCAN": 0.165, "PBEsol": 0.202, "RPBE": 0.175}, "the_methods'_agreement": {"the_closest_form": "attracts in r²SCAN, PBEsol and RPBE", "each_method's_lowest_form": "attracts in r²SCAN, PBEsol and RPBE", "methods_that_prefer_another_form_than_r²SCAN's_by_over_0.02_eV": "none"}, "pairing_constant": {"about": "The number of pairs over the product of the lone guests' numbers, all three counted per host atom, in a dilute solution at equilibrium. It's summed over the listed forms that bind, each by its number of orientations, and has no vibrational or magnetic entropy, so it's good only to an order of magnitude at best. It's less sure where a lone guest rattles on its site, as F does in Cu, whose 24 orientations could as well count as one. The guests may not move fast enough to reach it.", "log10_at_100_°C": {"r²SCAN": 2.0, "PBEsol": 2.4, "RPBE": 2.1}, "log10_at_400_°C": {"r²SCAN": 1.1, "PBEsol": 1.3, "RPBE": 1.1}}, "atoms_near_r²SCAN's_lowest_pair_Å": "W 0.00 0.00 0.00; F -0.06 1.43 -1.49; Cu -1.93 -0.15 -1.75; Cu -1.93 1.75 0.14; Cu 0.00 -0.11 -3.51; Cu 1.92 -0.15 -1.75; Cu 0.00 1.73 1.88; Cu 0.00 -1.89 -1.73; Cu 1.92 1.74 0.14; Cu -1.79 -0.08 1.88; Cu -1.79 -1.88 0.08; Cu 1.79 -0.08 1.88; Cu 1.79 -1.88 0.08; Cu 0.00 3.50 0.10; Cu 0.00 -1.87 1.87; Cu -1.83 1.71 -3.52; Cu -1.82 3.51 -1.71; Cu 1.81 1.70 -3.51; Cu 1.81 3.50 -1.71; Cu -0.01 3.48 -3.49", "run_times": ["a reference's energy against its size, by r²SCAN in VASP (1 atoms): 138 s on 32 vCPUs (AMD EPYC).", "a reference's energy against its size, by PBEsol in VASP (1 atoms): 50 s on 32 vCPUs (AMD EPYC).", "a reference's energy against its size, by RPBE in VASP (1 atoms): 55 s on 32 vCPUs (AMD EPYC).", "a relaxation by r²SCAN at the quick settings, in VASP, 10 runs (108 to 109 atoms): 539 to 4,965 s each on 32 vCPUs (AMD EPYC, Intel Xeon).", "the strained host, for its stiffness, by r²SCAN in VASP, 6 runs (1 atoms): 391 to 592 s each on 32 vCPUs (AMD EPYC).", "tests of the perfect cell for a distortion and a moment, by r²SCAN in VASP (108 atoms): 4,659 s on 32 vCPUs (AMD EPYC).", "a single point by r²SCAN at the final settings, and on a denser mesh with its density held, in VASP, 9 runs (108 to 109 atoms): 1,331 to 17,533 s each on 32 vCPUs (AMD EPYC, Intel Xeon).", "a search with the learned potential PET-MAD, 6 runs: 30 to 120 s each on 8 vCPUs (AMD EPYC, Intel Xeon).", "a single point by PBEsol at the final settings, in VASP, 6 runs (108 atoms): 366 to 6,019 s each on 32 vCPUs (AMD EPYC).", "a single point by RPBE at the final settings, in VASP, 6 runs (108 atoms): 449 to 4,890 s each on 32 vCPUs (AMD EPYC, Intel Xeon)."]}